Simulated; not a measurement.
{"material": "amorphous Si₀.₉Al₀.₁O₁.₉₅ on InAs", "family": "amorphous insulators on silicon, germanium and other cubic channels", "design": {"channel": "InAs", "host": "Si", "guest": "Al", "share": 0.1, "nitrogen": 0}, "what": "one periodic stack of amorphous Si₀.₉Al₀.₁O₁.₉₅ and InAs(001), with two interfaces", "formula": "Al6In48As40O127Si53", "method": "A stack is periodic, with two abrupt interfaces on InAs(001), and has no native oxide, interlayer, hydrogen or fixed charge. Both of the channel's faces end in In. The insulator has just enough extra anions to take the electrons of the faces' cut bonds. The insulator was melted and quenched between the faces by the learned potential PET-MAD, with every mass set to 25 u, under restraints that keep the channel whole, its back bonds free of anions, the anions apart and the film unpolarised. Then r²SCAN relaxed it for up to about eight steps at one k-point, with the channel's inner planes held, and lined up the two sides by the potentials at their atoms. The insulator's edges are medians over 6 cells of the glass alone, which PET-MAD quenched and r²SCAN relaxed. They are from PBE0 with 1/ε∞ of exact exchange, in one snapshot of PET-MAD's zero-point and 300 K vibrations. The channel's edges are HSE06's at r²SCAN's lattice, with the valence edge raised as spin–orbit coupling raises r²SCAN's. The code is our DFT code, but for the channel's lattice and spin–orbit shift and the glass's ε∞, which are VASP's.", "check_against_measurements": {"summary": "This method failed its check, against internal photoemission from one group on 12 channels and photoemission from seven groups on silicon. Between channels, a change in the insulator's conduction edge over the channel's valence edge was 0.68 eV off (root mean square), where 0.5 was allowed and predicting no change gives 0.70. A change of insulator was 0.69 eV off for electrons, against 0.64, and 0.87 for holes, against 0.92. Without silica, both were about twice as far off as predicting no change. Against internal photoemission, the conduction edges of insulators other than silica lay 0.5 eV too low on silicon, on average, and 0.5 eV too high on germanium. Barriers for holes were 0.7 eV too high on average, and Al₂O₃'s and HfO₂'s on silicon 0.9 to 2.3 eV too high. Nine of the alloy channels weren't compared, SiGe among them. The channel's gap, which the barrier for electrons subtracts, is unchecked, as are the density, the permittivity and the bonds.", "properties": {}}, "caveats": ["The potential feels no long-range field, and it sets where the ions near the interface end up, and so the interface's dipole. Melting eight pairs again in r²SCAN moved their mean barriers by up to 0.7 eV, and the standard errors leave that out.", "A stack has a gap if r²SCAN gives it over 0.3 eV at its one k-point. The others are averaged in, and the mean is unsound if they are the majority.", "By our own rule, a cell is partly crystallised if its cations' strongest Bragg peak is over half a perfect crystal's. Glassy ones have 0.15 to 0.4 of it, and some lie between.", "The hybrid's gaps of these glasses can miss those of real films by about 2 eV either way. Silica's is 9.9 eV against a measured 8.9 (Afanas'ev and Stesmans, 2000)."], "this_stack": {"electron_barrier_ev": 4.826, "hole_barrier_ev": 4.256, "r2scan_gap_at_one_k_point_ev": 1.255}, "mean_of_all_stacks": {"electron_barrier_ev": 5.261, "hole_barrier_ev": 3.821, "percent_with_a_gap": 100.0}, "partly_crystallised": false, "strongest_bragg_peak_of_the_cations": 0.134, "mean_atom_of_the_channel_faces": {"bonds_to_insulator_anions": 2.25, "bonds_to_insulator_cations": 0.25, "bonds_along_the_face": 0.0, "share_with_under_four_bonds": 0.0}, "largest_force_left_ev_angstrom": 0.044, "quench_ps": 13.8, "structure_from_learned_potential": {"lattice_angstrom": [[12.219, 0.0, 0.0], [0.0, 12.219, 0.0], [0.0, 0.0, 34.578]], "sites_fractional": [["In", 0.0127, 0.0202, 0.4247], ["In", 0.2149, 0.2153, 0.4414], ["In", 0.9695, 0.4767, 0.4458], ["In", 0.2866, 0.7768, 0.4388], ["In", 0.5128, 0.9968, 0.4262], ["In", 0.74, 0.2618, 0.4318], ["In", 0.5029, 0.5218, 0.4514], ["In", 0.7353, 0.7328, 0.451], ["As", 0.1117, 0.3687, 0.401], ["As", 0.3672, 0.1249, 0.3963], ["As", 0.1402, 0.8762, 0.3943], ["As", 0.3798, 0.6235, 0.3984], ["As", 0.6063, 0.3911, 0.3984], ["As", 0.8736, 0.1439, 0.3903], ["As", 0.6426, 0.8605, 0.3946], ["As", 0.8699, 0.6243, 0.4022], ["In", 0.0053, 0.2594, 0.3493], ["In", 0.2537, 0.0013, 0.3497], ["In", 0.9989, 0.7464, 0.3555], ["In", 0.2476, 0.4996, 0.3559], ["In", 0.4988, 0.2539, 0.3535], ["In", 0.7522, 0.0, 0.3524], ["In", 0.5011, 0.7472, 0.353], ["In", 0.7487, 0.5027, 0.3549], ["As", 0.125, 0.125, 0.3092], ["As", 0.375, 0.375, 0.3092], ["As", 0.125, 0.625, 0.3092], ["As", 0.375, 0.875, 0.3092], ["As", 0.625, 0.125, 0.3092], ["As", 0.875, 0.375, 0.3092], ["As", 0.625, 0.625, 0.3092], ["As", 0.875, 0.875, 0.3092], ["In", 0.0, 0.0, 0.265], ["In", 0.25, 0.25, 0.265], ["In", 0.0, 0.5, 0.265], ["In", 0.25, 0.75, 0.265], ["In", 0.5, 0.0, 0.265], ["In", 0.75, 0.25, 0.265], ["In", 0.5, 0.5, 0.265], ["In", 0.75, 0.75, 0.265], ["As", 0.125, 0.375, 0.2209], ["As", 0.375, 0.125, 0.2209], ["As", 0.125, 0.875, 0.2209], ["As", 0.375, 0.625, 0.2209], ["As", 0.625, 0.375, 0.2209], ["As", 0.875, 0.125, 0.2209], ["As", 0.625, 0.875, 0.2209], ["As", 0.875, 0.625, 0.2209], ["In", 0.0, 0.25, 0.1767], ["In", 0.25, 0.0, 0.1767], ["In", 0.0, 0.75, 0.1767], ["In", 0.25, 0.5, 0.1767], ["In", 0.5, 0.25, 0.1767], ["In", 0.75, 0.0, 0.1767], ["In", 0.5, 0.75, 0.1767], ["In", 0.75, 0.5, 0.1767], ["As", 0.125, 0.125, 0.1325], ["As", 0.375, 0.375, 0.1325], ["As", 0.125, 0.625, 0.1325], ["As", 0.375, 0.875, 0.1325], ["As", 0.625, 0.125, 0.1325], ["As", 0.875, 0.375, 0.1325], ["As", 0.625, 0.625, 0.1325], ["As", 0.875, 0.875, 0.1325], ["In", 0.0019, 0.9959, 0.0881], ["In", 0.2558, 0.2444, 0.0893], ["In", 0.9997, 0.5006, 0.0915], ["In", 0.2557, 0.7458, 0.0867], ["In", 0.4985, 0.0023, 0.0888], ["In", 0.745, 0.257, 0.0889], ["In", 0.4948, 0.5109, 0.0862], ["In", 0.7509, 0.7497, 0.0874], ["As", 0.1376, 0.3851, 0.0517], ["As", 0.3724, 0.12, 0.0418], ["As", 0.1286, 0.8738, 0.042], ["As", 0.3656, 0.6192, 0.0382], ["As", 0.6211, 0.381, 0.0421], ["As", 0.8844, 0.1379, 0.0489], ["As", 0.6332, 0.8915, 0.0433], ["As", 0.8817, 0.6199, 0.0457], ["In", 0.0213, 0.2601, 0.0077], ["In", 0.2452, 1.0, 0.995], ["In", 0.0247, 0.7259, 0.0012], ["In", 0.2237, 0.4548, 0.9861], ["In", 0.4707, 0.2727, 0.0006], ["In", 0.7366, 0.0541, 0.0054], ["In", 0.4794, 0.7803, 0.0096], ["In", 0.7861, 0.4681, 0.003], ["O", 0.0919, 0.8528, 0.7671], ["Al", 0.0869, 0.4671, 0.5317], ["O", 0.1792, 0.8912, 0.8371], ["Si", 0.5794, 0.6012, 0.8518], ["O", 0.7635, 0.0697, 0.5148], ["O", 0.6312, 0.9611, 0.6425], ["O", 0.2201, 0.4359, 0.5214], ["Si", 0.4225, 0.9386, 0.7846], ["O", 0.5074, 0.7728, 0.9403], ["O", 0.8886, 0.9262, 0.4453], ["Si", 0.0402, 0.5846, 0.6987], ["Si", 0.3763, 0.2762, 0.5758], ["O", 0.3436, 0.8693, 0.8933], ["Si", 0.4123, 0.6255, 0.7372], ["Si", 0.627, 0.5647, 0.7711], ["O", 0.8102, 0.7741, 0.658], ["O", 0.9249, 0.8487, 0.7182], ["O", 0.8799, 0.3345, 0.9786], ["Si", 0.4515, 0.1461, 0.8191], ["O", 0.8185, 0.1058, 0.5887], ["O", 0.0547, 0.5629, 0.4918], ["O", 0.3859, 0.0653, 0.7903], ["O", 0.4162, 0.9914, 0.5345], ["Si", 0.7212, 0.553, 0.5673], ["O", 0.8553, 0.9785, 0.8852], ["O", 0.1925, 0.29, 0.7374], ["O", 0.0716, 0.3981, 0.961], ["O", 0.562, 0.1477, 0.5219], ["Si", 0.6166, 0.9643, 0.6889], ["O", 0.6663, 0.4707, 0.5981], ["O", 0.1441, 0.0637, 0.5512], ["O", 0.7161, 0.0651, 0.7671], ["Si", 0.6863, 0.153, 0.7341], ["O", 0.3778, 0.7204, 0.7064], ["O", 0.7255, 0.9128, 0.708], ["O", 0.6253, 0.625, 0.5463], ["Si", 0.4989, 0.0787, 0.5556], ["O", 0.9904, 0.9919, 0.5947], ["Si", 0.6465, 0.0049, 0.8001], ["Al", 0.4089, 0.5208, 0.6019], ["Si", 0.142, 0.5549, 0.6144], ["O", 0.8899, 0.2748, 0.7743], ["Si", 0.8352, 0.8762, 0.6852], ["Al", 0.1274, 0.1632, 0.7391], ["O", 0.6047, 0.0905, 0.7039], ["Si", 0.2598, 0.3562, 0.6397], ["O", 0.6495, 0.3044, 0.912], ["O", 0.4587, 0.2648, 0.7984], ["Si", 0.3343, 0.6046, 0.8215], ["O", 0.3725, 0.3882, 0.9777], ["O", 0.0832, 0.4755, 0.7213], ["O", 0.6746, 0.8811, 0.9115], ["O", 0.8679, 0.1085, 0.8231], ["Si", 0.5321, 0.7079, 0.5609], ["Si", 0.9248, 0.8583, 0.4831], ["Si", 0.3975, 0.2273, 0.8988], ["O", 0.7388, 0.5606, 0.7474], ["O", 0.3553, 0.893, 0.7484], ["O", 0.5906, 0.7928, 0.5924], ["O", 0.8048, 0.6376, 0.5865], ["Si", 0.0987, 0.7602, 0.5833], ["O", 0.584, 0.9558, 0.4889], ["O", 0.5964, 0.0021, 0.5726], ["O", 0.334, 0.6269, 0.7753], ["O", 0.4545, 0.3415, 0.8842], ["O", 0.4565, 0.5837, 0.8364], ["O", 0.6382, 0.1801, 0.9785], ["O", 0.4308, 0.4669, 0.5002], ["Si", 0.8007, 0.5263, 0.7079], ["Si", 0.7585, 0.9829, 0.917], ["O", 0.9628, 0.9217, 0.8227], ["Si", 0.0208, 0.6637, 0.8687], ["O", 0.1059, 0.1007, 0.4736], ["Si", 0.1967, 0.982, 0.6757], ["O", 0.4854, 0.1761, 0.9301], ["O", 0.1666, 0.8729, 0.5817], ["O", 0.6832, 0.092, 0.9088], ["O", 0.5132, 0.888, 0.6976], ["O", 0.0744, 0.5641, 0.6541], ["O", 0.4317, 0.6423, 0.5792], ["O", 0.3057, 0.706, 0.9376], ["O", 0.9204, 0.7505, 0.9593], ["Si", 0.1127, 0.3527, 0.7085], ["Si", 0.1791, 0.1499, 0.9347], ["O", 0.2669, 0.2727, 0.6039], ["Si", 0.1774, 0.4803, 0.8686], ["O", 0.9972, 0.9426, 0.5108], ["Si", 0.9473, 0.4055, 0.945], ["Si", 0.5757, 0.3245, 0.7911], ["Si", 0.389, 0.8531, 0.7054], ["O", 0.3126, 0.3346, 0.46], ["O", 0.831, 0.3716, 0.4686], ["O", 0.0067, 0.2636, 0.7108], ["O", 0.9882, 0.7698, 0.6076], ["O", 0.5659, 0.4469, 0.7748], ["O", 0.6377, 0.2569, 0.7575], ["O", 0.5384, 0.6448, 0.7505], ["O", 0.225, 0.5282, 0.9098], ["Si", 0.3289, 0.3832, 0.5029], ["O", 0.8097, 0.9891, 0.9591], ["O", 0.3697, 0.8828, 0.9745], ["O", 0.8982, 0.6661, 0.8837], ["O", 0.9584, 0.1453, 0.5291], ["O", 0.6286, 0.3303, 0.8348], ["O", 0.4002, 0.891, 0.4643], ["O", 0.5889, 0.7154, 0.8743], ["Si", 0.1913, 0.6446, 0.9299], ["O", 0.0765, 0.4968, 0.5807], ["O", 0.0159, 0.7665, 0.4691], ["O", 0.8739, 0.5188, 0.948], ["Si", 0.8573, 0.9849, 0.8387], ["O", 0.737, 0.9398, 0.8251], ["O", 0.7976, 0.1905, 0.7121], ["O", 0.9469, 0.3507, 0.9024], ["Si", 0.6444, 0.077, 0.4951], ["O", 0.978, 0.3828, 0.5191], ["O", 0.3628, 0.3496, 0.6682], ["Si", 0.0538, 0.8216, 0.7234], ["O", 0.6074, 0.6415, 0.4626], ["O", 0.3925, 0.8712, 0.8226], ["O", 0.0907, 0.6951, 0.7165], ["O", 0.2823, 0.2282, 0.921], ["O", 0.7843, 0.8946, 0.594], ["O", 0.7287, 0.5462, 0.6707], ["O", 0.4356, 0.3893, 0.5861], ["O", 0.1844, 0.6744, 0.6025], ["O", 0.1563, 0.353, 0.8744], ["O", 0.8406, 0.3998, 0.7126], ["Si", 0.4663, 0.8995, 0.5052], ["O", 0.1474, 0.3471, 0.663], ["O", 0.7846, 0.4849, 0.533], ["O", 0.1071, 0.7101, 0.9024], ["O", 0.2203, 0.7095, 0.4862], ["O", 0.4026, 0.5066, 0.7166], ["Si", 0.8468, 0.3789, 0.5166], ["Si", 0.1227, 0.9935, 0.5912], ["Si", 0.2943, 0.8367, 0.8508], ["Si", 0.8679, 0.9974, 0.6103], ["O", 0.2634, 0.4873, 0.6218], ["Si", 0.6461, 0.9092, 0.6005], ["O", 0.5756, 0.3844, 0.6822], ["O", 0.0415, 0.728, 0.8285], ["O", 0.1095, 0.8895, 0.6885], ["O", 0.5545, 0.9271, 0.7799], ["Al", 0.8507, 0.6598, 0.9312], ["O", 0.1434, 0.1732, 0.9798], ["O", 0.3136, 0.9175, 0.6746], ["O", 0.0059, 0.2585, 0.8373], ["O", 0.0782, 0.1764, 0.9053], ["O", 0.2822, 0.7052, 0.8461], ["O", 0.869, 0.9825, 0.6567], ["O", 0.6578, 0.6052, 0.8143], ["O", 0.047, 0.1269, 0.7774], ["Si", 0.8338, 0.1478, 0.544], ["O", 0.4882, 0.7852, 0.5256], ["Si", 0.585, 0.3691, 0.8773], ["O", 0.3513, 0.2736, 0.5302], ["Si", 0.0547, 0.0625, 0.5161], ["Al", 0.8504, 0.7461, 0.6116], ["O", 0.39, 0.1513, 0.8604], ["O", 0.0611, 0.5388, 0.8606], ["O", 0.5742, 0.0937, 0.825], ["O", 0.7079, 0.678, 0.9373], ["O", 0.1881, 0.078, 0.7067], ["Si", 0.8806, 0.2839, 0.7278], ["O", 0.7934, 0.2722, 0.5379], ["O", 0.174, 0.0315, 0.6321], ["O", 0.0677, 0.7192, 0.5405], ["Si", 0.0947, 0.6918, 0.4961], ["Si", 0.0448, 0.2835, 0.8802], ["O", 0.8175, 0.7961, 0.4985], ["Al", 0.6308, 0.4754, 0.6462], ["O", 0.4833, 0.5264, 0.646], ["O", 0.1442, 0.6155, 0.9729], ["Si", 0.9544, 0.1892, 0.8025], ["Si", 0.378, 0.815, 0.9338], ["O", 0.6451, 0.1252, 0.4516], ["O", 0.2183, 0.0246, 0.9372], ["O", 0.9113, 0.5972, 0.7042], ["Si", 0.0695, 0.8499, 0.8135], ["O", 0.2611, 0.4998, 0.8331], ["Si", 0.626, 0.7601, 0.9162], ["Si", 0.6203, 0.1862, 0.9319], ["O", 0.4421, 0.1618, 0.5851], ["O", 0.6072, 0.4992, 0.8804], ["Si", 0.4556, 0.4366, 0.6817]]}, "structure_after_r2scan": {"lattice_angstrom": [[12.219, 0.0, 0.0], [0.0, 12.219, 0.0], [0.0, 0.0, 34.578]], "sites_fractional": [["In", 0.0122, 0.0169, 0.4269], ["In", 0.2132, 0.212, 0.4428], ["In", 0.9671, 0.4733, 0.4452], ["In", 0.2847, 0.7708, 0.4385], ["In", 0.5098, 0.9913, 0.4269], ["In", 0.7418, 0.257, 0.4336], ["In", 0.5006, 0.5213, 0.4541], ["In", 0.7329, 0.7316, 0.4532], ["As", 0.1121, 0.3669, 0.4015], ["As", 0.3676, 0.1241, 0.3976], ["As", 0.1395, 0.8744, 0.395], ["As", 0.3803, 0.6188, 0.3984], ["As", 0.6079, 0.3893, 0.4008], ["As", 0.874, 0.1398, 0.3916], ["As", 0.6426, 0.8588, 0.3953], ["As", 0.8676, 0.6231, 0.4031], ["In", 0.0038, 0.2575, 0.3501], ["In", 0.2535, 0.001, 0.3505], ["In", 0.9975, 0.7455, 0.3562], ["In", 0.2464, 0.4979, 0.3562], ["In", 0.4994, 0.254, 0.3547], ["In", 0.7506, 0.9987, 0.3528], ["In", 0.5003, 0.7463, 0.3536], ["In", 0.7475, 0.5008, 0.3555], ["As", 0.125, 0.125, 0.3092], ["As", 0.375, 0.375, 0.3092], ["As", 0.125, 0.625, 0.3092], ["As", 0.375, 0.875, 0.3092], ["As", 0.625, 0.125, 0.3092], ["As", 0.875, 0.375, 0.3092], ["As", 0.625, 0.625, 0.3092], ["As", 0.875, 0.875, 0.3092], ["In", 0.0, 0.0, 0.265], ["In", 0.25, 0.25, 0.265], ["In", 0.0, 0.5, 0.265], ["In", 0.25, 0.75, 0.265], ["In", 0.5, 0.0, 0.265], ["In", 0.75, 0.25, 0.265], ["In", 0.5, 0.5, 0.265], ["In", 0.75, 0.75, 0.265], ["As", 0.125, 0.375, 0.2209], ["As", 0.375, 0.125, 0.2209], ["As", 0.125, 0.875, 0.2209], ["As", 0.375, 0.625, 0.2209], ["As", 0.625, 0.375, 0.2209], ["As", 0.875, 0.125, 0.2209], ["As", 0.625, 0.875, 0.2209], ["As", 0.875, 0.625, 0.2209], ["In", 0.0, 0.25, 0.1767], ["In", 0.25, 0.0, 0.1767], ["In", 0.0, 0.75, 0.1767], ["In", 0.25, 0.5, 0.1767], ["In", 0.5, 0.25, 0.1767], ["In", 0.75, 0.0, 0.1767], ["In", 0.5, 0.75, 0.1767], ["In", 0.75, 0.5, 0.1767], ["As", 0.125, 0.125, 0.1325], ["As", 0.375, 0.375, 0.1325], ["As", 0.125, 0.625, 0.1325], ["As", 0.375, 0.875, 0.1325], ["As", 0.625, 0.125, 0.1325], ["As", 0.875, 0.375, 0.1325], ["As", 0.625, 0.625, 0.1325], ["As", 0.875, 0.875, 0.1325], ["In", 0.0019, 0.9953, 0.088], ["In", 0.2556, 0.2442, 0.0888], ["In", 0.0008, 0.4994, 0.0908], ["In", 0.2555, 0.7449, 0.0864], ["In", 0.499, 0.0007, 0.0884], ["In", 0.7461, 0.2559, 0.0888], ["In", 0.4939, 0.5106, 0.0862], ["In", 0.7503, 0.7496, 0.0876], ["As", 0.1403, 0.3862, 0.0505], ["As", 0.3712, 0.1175, 0.0417], ["As", 0.1262, 0.8712, 0.0419], ["As", 0.3619, 0.6142, 0.0376], ["As", 0.6206, 0.3801, 0.0423], ["As", 0.8837, 0.1362, 0.0481], ["As", 0.6319, 0.8879, 0.0427], ["As", 0.8784, 0.6177, 0.0456], ["In", 0.0207, 0.2592, 0.0076], ["In", 0.2424, 0.9977, 0.9954], ["In", 0.0206, 0.7233, 0.0011], ["In", 0.2227, 0.4482, 0.9827], ["In", 0.472, 0.2698, 0.0014], ["In", 0.7332, 0.0515, 0.0055], ["In", 0.4774, 0.7756, 0.0097], ["In", 0.7823, 0.4681, 0.0023], ["O", 0.0908, 0.8492, 0.7679], ["Al", 0.0844, 0.4582, 0.5346], ["O", 0.1777, 0.8865, 0.8379], ["Si", 0.5757, 0.5934, 0.8525], ["O", 0.761, 0.058, 0.5161], ["O", 0.6305, 0.9514, 0.6432], ["O", 0.2183, 0.4301, 0.5238], ["Si", 0.4223, 0.9307, 0.7848], ["O", 0.5043, 0.7677, 0.9412], ["O", 0.8913, 0.9166, 0.4462], ["Si", 0.0403, 0.5763, 0.7009], ["Si", 0.3751, 0.2684, 0.5771], ["O", 0.3405, 0.8652, 0.8942], ["Si", 0.411, 0.6174, 0.7381], ["Si", 0.6262, 0.5579, 0.7721], ["O", 0.8133, 0.7652, 0.6583], ["O", 0.9242, 0.8416, 0.7191], ["O", 0.8767, 0.3335, 0.9792], ["Si", 0.4489, 0.1387, 0.8182], ["O", 0.8168, 0.0981, 0.5897], ["O", 0.0494, 0.5501, 0.4933], ["O", 0.3857, 0.058, 0.7886], ["O", 0.414, 0.9853, 0.5349], ["Si", 0.7183, 0.546, 0.5676], ["O", 0.8541, 0.9694, 0.8866], ["O", 0.1908, 0.2797, 0.7387], ["O", 0.0679, 0.3938, 0.9603], ["O", 0.5612, 0.14, 0.5231], ["Si", 0.6159, 0.9541, 0.6897], ["O", 0.662, 0.4663, 0.5989], ["O", 0.1424, 0.0574, 0.5531], ["O", 0.7164, 0.0569, 0.7677], ["Si", 0.6854, 0.1441, 0.7347], ["O", 0.3766, 0.7106, 0.7066], ["O", 0.7244, 0.9017, 0.7086], ["O", 0.624, 0.6184, 0.5456], ["Si", 0.4975, 0.0708, 0.5565], ["O", 0.9883, 0.9816, 0.5957], ["Si", 0.6454, 0.9975, 0.8007], ["Al", 0.409, 0.5127, 0.6031], ["Si", 0.1439, 0.5491, 0.6167], ["O", 0.8862, 0.2657, 0.7751], ["Si", 0.8349, 0.8674, 0.6858], ["Al", 0.1248, 0.1536, 0.7402], ["O", 0.6042, 0.0805, 0.7046], ["Si", 0.2591, 0.3483, 0.641], ["O", 0.6451, 0.2966, 0.9121], ["O", 0.4568, 0.2579, 0.7979], ["Si", 0.3313, 0.5988, 0.8222], ["O", 0.3731, 0.3821, 0.9767], ["O", 0.0826, 0.4664, 0.7232], ["O", 0.6714, 0.8741, 0.9118], ["O", 0.8668, 0.1023, 0.8253], ["Si", 0.5309, 0.7005, 0.5614], ["Si", 0.9273, 0.8491, 0.4841], ["Si", 0.3943, 0.2172, 0.8976], ["O", 0.7384, 0.555, 0.7484], ["O", 0.3555, 0.8803, 0.7494], ["O", 0.59, 0.7834, 0.5932], ["O", 0.8019, 0.6305, 0.5867], ["Si", 0.1012, 0.7508, 0.5838], ["O", 0.5813, 0.9493, 0.4892], ["O", 0.5939, 0.993, 0.5736], ["O", 0.3315, 0.6201, 0.7759], ["O", 0.4508, 0.3324, 0.8837], ["O", 0.4535, 0.575, 0.8366], ["O", 0.6313, 0.1748, 0.9783], ["O", 0.4293, 0.4624, 0.5025], ["Si", 0.7993, 0.5185, 0.709], ["Si", 0.7564, 0.9748, 0.9179], ["O", 0.9609, 0.9148, 0.8239], ["Si", 0.018, 0.6605, 0.8692], ["O", 0.1052, 0.095, 0.4753], ["Si", 0.195, 0.9722, 0.6767], ["O", 0.4829, 0.1629, 0.9277], ["O", 0.1657, 0.8653, 0.5821], ["O", 0.6829, 0.0846, 0.9095], ["O", 0.5124, 0.8783, 0.6983], ["O", 0.0788, 0.5588, 0.6567], ["O", 0.4321, 0.6333, 0.5801], ["O", 0.3017, 0.7036, 0.9389], ["O", 0.9159, 0.7481, 0.9593], ["Si", 0.1116, 0.3438, 0.7101], ["Si", 0.1757, 0.1437, 0.9346], ["O", 0.2657, 0.2649, 0.6053], ["Si", 0.1736, 0.4762, 0.8699], ["O", 0.0018, 0.9325, 0.5114], ["Si", 0.9432, 0.4015, 0.9447], ["Si", 0.5746, 0.3167, 0.7912], ["Si", 0.3882, 0.8433, 0.7061], ["O", 0.31, 0.3319, 0.4617], ["O", 0.8376, 0.3659, 0.4704], ["O", 0.0047, 0.2557, 0.712], ["O", 0.9882, 0.7585, 0.6065], ["O", 0.5664, 0.4393, 0.7749], ["O", 0.6367, 0.2481, 0.7579], ["O", 0.5367, 0.6377, 0.7516], ["O", 0.2227, 0.5249, 0.9111], ["Si", 0.327, 0.3787, 0.5048], ["O", 0.8059, 0.9808, 0.9603], ["O", 0.3676, 0.8802, 0.9752], ["O", 0.8949, 0.6655, 0.8837], ["O", 0.9553, 0.1343, 0.5297], ["O", 0.6261, 0.3222, 0.835], ["O", 0.397, 0.8846, 0.4651], ["O", 0.5836, 0.7072, 0.8754], ["Si", 0.1878, 0.6424, 0.9307], ["O", 0.0767, 0.4913, 0.5834], ["O", 0.0155, 0.7545, 0.4704], ["O", 0.8723, 0.5162, 0.9472], ["Si", 0.8556, 0.9779, 0.8401], ["O", 0.7354, 0.9335, 0.8262], ["O", 0.7967, 0.1815, 0.7125], ["O", 0.9419, 0.3437, 0.9025], ["Si", 0.6429, 0.0698, 0.4958], ["O", 0.9759, 0.3708, 0.5259], ["O", 0.362, 0.3411, 0.6696], ["Si", 0.0528, 0.8138, 0.7247], ["O", 0.5923, 0.6548, 0.4605], ["O", 0.3921, 0.8684, 0.8239], ["O", 0.0884, 0.6863, 0.7198], ["O", 0.28, 0.2193, 0.9203], ["O", 0.7832, 0.8863, 0.5947], ["O", 0.7268, 0.5384, 0.6719], ["O", 0.435, 0.3807, 0.588], ["O", 0.187, 0.6683, 0.6047], ["O", 0.1523, 0.3492, 0.8764], ["O", 0.8372, 0.3915, 0.7139], ["Si", 0.4639, 0.8928, 0.5057], ["O", 0.147, 0.3388, 0.6646], ["O", 0.7804, 0.4753, 0.5338], ["O", 0.1046, 0.7072, 0.9027], ["O", 0.2195, 0.6899, 0.4835], ["O", 0.4019, 0.4977, 0.718], ["Si", 0.847, 0.37, 0.5188], ["Si", 0.1206, 0.985, 0.5923], ["Si", 0.2932, 0.8325, 0.8514], ["Si", 0.866, 0.9896, 0.6112], ["O", 0.2638, 0.4795, 0.6234], ["Si", 0.645, 0.9002, 0.6011], ["O", 0.5747, 0.3762, 0.6829], ["O", 0.0419, 0.722, 0.8287], ["O", 0.1095, 0.8776, 0.6891], ["O", 0.5543, 0.919, 0.7804], ["Al", 0.8475, 0.6569, 0.9311], ["O", 0.1434, 0.1712, 0.9798], ["O", 0.3128, 0.9094, 0.6757], ["O", 0.0058, 0.2541, 0.8373], ["O", 0.0741, 0.1705, 0.9055], ["O", 0.2825, 0.701, 0.8467], ["O", 0.8665, 0.9749, 0.6576], ["O", 0.6558, 0.5978, 0.8155], ["O", 0.044, 0.1187, 0.7785], ["Si", 0.8309, 0.1381, 0.5447], ["O", 0.4853, 0.7794, 0.5269], ["Si", 0.5811, 0.361, 0.8774], ["O", 0.3497, 0.2679, 0.5315], ["Si", 0.0545, 0.0544, 0.5175], ["Al", 0.8505, 0.7382, 0.6115], ["O", 0.3842, 0.1432, 0.8588], ["O", 0.0571, 0.5345, 0.8626], ["O", 0.5717, 0.087, 0.8249], ["O", 0.7046, 0.6719, 0.9381], ["O", 0.1843, 0.0677, 0.708], ["Si", 0.8783, 0.2756, 0.7286], ["O", 0.789, 0.2617, 0.5375], ["O", 0.1718, 0.022, 0.6334], ["O", 0.0773, 0.7058, 0.5409], ["Si", 0.0953, 0.6778, 0.4962], ["Si", 0.0412, 0.2782, 0.8807], ["O", 0.8191, 0.79, 0.5005], ["Al", 0.6289, 0.4685, 0.6472], ["O", 0.4817, 0.5189, 0.6475], ["O", 0.1396, 0.612, 0.9732], ["Si", 0.9522, 0.1818, 0.8036], ["Si", 0.3752, 0.8117, 0.9348], ["O", 0.6455, 0.1204, 0.4528], ["O", 0.2114, 0.0176, 0.9376], ["O", 0.911, 0.5871, 0.7048], ["Si", 0.0685, 0.8449, 0.8142], ["O", 0.2561, 0.4956, 0.8342], ["Si", 0.6224, 0.7534, 0.9168], ["Si", 0.616, 0.178, 0.9315], ["O", 0.4409, 0.154, 0.5861], ["O", 0.6025, 0.4911, 0.8811], ["Si", 0.4547, 0.4282, 0.683]]}, "definitions": "The barrier for holes is the channel's valence edge less the insulator's, and that for electrons is the insulator's conduction edge less the channel's. By our own rule, the glass's valence edge passes over one filled level for every 20 anions, which in oxides usually puts it 0.2 to 0.7 eV under the highest, and with nitrogen can put it further. Its conduction edge passes over up to as many empty levels that are spread over fewer than ten atoms.", "run_times": ["r²SCAN and HSE06 on the channel's crystal in our DFT code (8 atoms): 52 s on 16 vCPUs (AMD EPYC).", "melt, quench and vibrations of the glass with PET-MAD, 6 runs (118 atoms): 2,426 to 2,746 s each on 4 vCPUs (AMD EPYC).", "r²SCAN relaxation of the glass in our DFT code, 6 runs (118 atoms): 82 to 181 s each on 16 vCPUs (AMD EPYC, Intel Xeon).", "levels of the glass in our DFT code, once with HSE06 and twice with dielectric-dependent PBE0, 6 runs (118 atoms): 219 to 574 s each on 16 vCPUs (AMD EPYC, Intel Xeon).", "melt and quench of the insulator on the channel with PET-MAD, 10 runs (274 atoms): 882 to 1,905 s each on 16 vCPUs (AMD EPYC, Intel Xeon).", "r²SCAN relaxation of the stack in our DFT code, 10 runs (274 atoms): 274 to 834 s each on 16 vCPUs (AMD EPYC, Intel Xeon)."]}